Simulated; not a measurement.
{"formula": "Na3Np2PuSe6", "space_group": "C2/m", "property": "refractive index and optical absorption", "method": {"name": "r²SCAN+rVV10 by independent particles, moved to HSE06's gap, without excitons, local fields, phonons or spin–orbit coupling", "program": "dft", "known_error": "We have no test on magnets, and in our tests on 54 other crystals with direct gaps over 1.2 eV, it missed the refractive index measured below the gap by 3% on average."}, "notes": ["Spin–orbit coupling, which is left out, splits a partly filled f shell, and may change the gap and this spectrum markedly.", "The onsets share the error of HSE06's gap. We have no test on such magnets, and in our tests on four magnetic dioxides of actinides HSE06 missed the measured gap by 0.3 eV on average.", "Coordinates of k are in the reciprocal axes of the conventional cell.", "The remaining notes are on the crystal's structure and ground state.", "A partly filled 5f shell has several states in r²SCAN, and a calculation can end in one that is up to 0.1 eV per atom above the lowest, with another gap and another ranking of the magnetic orders.", "The ground state's moments on neptunium and plutonium are the spins alone, without the orbital moments that spin–orbit coupling brings. The real moments on neptunium and plutonium, and their order, may be quite different, or they may vanish.", "r²SCAN puts the filled 5f levels of neptunium and plutonium too high and the empty ones too low, so the real gap may be much wider than r²SCAN's.", "r²SCAN+rVV10 can choose the wrong magnetic order, or give one to a crystal that really has none."], "caution": "Some of these results are doubtful; see the notes after them.", "values": {"refractive_index_at_long_wavelengths": 2.62, "electronic_permittivity": 6.87, "refractive_index_at_589_nm": 2.32, "refractive_index_at_589_nm_by_polarisation": {"at 5° from a": 2.22, "along b": 2.39, "nearly perpendicular to the ab plane": 2.41}, "birefringence_at_long_wavelengths": 0.504, "birefringence_at_589_nm": 0.194, "abbe_number": null, "onset_of_direct_absorption_at_1_per_μm_eV": 1.69, "onset_above_band_gap_eV": 0.19, "onset_of_direct_absorption_at_10_per_μm_eV": 1.76, "direct_absorption_at_589_nm_per_μm": 12, "efficiency_of_an_ideal_solar_cell_0.5_μm_thick_by_direct_absorption_percent": 25.1}, "structure": {"cell": {"a": 7.334, "b": 12.683, "c": 7.259, "beta": 109.71}, "sites": [["Na", "2a", 0, 0, 0], ["Na", "4g", 0, 0.333, 0], ["Np", "4h", 0, 0.1665, 0.5], ["Pu", "2d", 0, 0.5, 0.5], ["Se", "4i", 0.2462, 0, 0.7381], ["Se", "8j", 0.2453, 0.3336, 0.7375]], "relaxed_in": "r²SCAN+rVV10", "starting_structure": "a calculated one from the Alexandria database"}, "ground_state": {"method": "r²SCAN+rVV10", "program": "dft", "energy_above_hull_meV_per_atom": 0, "magnetic_order": "ferromagnetic", "kind_of_order_is_decided_in_this_method": false}, "notes_on_the_results": {"notes": ["Every transition is moved up by 0.95 eV, which makes the least direct gap 1.68 eV, as in HSE06. The band gap in HSE06 is 1.50 eV, and without phonons nothing is absorbed between the two.", "The transition across r²SCAN+rVV10's least direct gap, at the zone-boundary point k = (0, 1, 0.5), is forbidden or nearly so: its Kane energy 2|p|²/m is under 0.01 eV. The first transition at that point whose mean Kane energy is 1 eV or more lies 0.70 eV higher. But absorption is strong just above that gap, so the transition across the least direct gap doesn't describe the edge.", "Some polarisation reaches 1 per μm at 1.68 eV, and at 1.83 eV all of them do, a spread of 0.15 eV. The first polarisation lies at 6° from a and the last nearly perpendicular to the ab plane, 81° apart.", "Up to 9 eV, the mean ε₂, smoothed by 0.1 eV, has 5 peaks, of which the lowest in energy and the most prominent are 7.0 at 1.9 eV, 6.6 at 4.9 eV, 6.3 at 5.4 eV and 8.6 at 8.2 eV.", "Light of 589 nm lies above the direct gap, so the index there is the real part of a complex one, which we haven't tested and which can change fast with the wavelength. The mean index doesn't rise from 656 nm to 486, where it is 3.62 and 2.40, so it has no Abbe number.", "Sunlight (AM1.5G) offers 29.0 mA/cm² above the band gap of 1.50 eV, of which a film 500 nm thick on a mirror, with no reflection at its front, absorbs 22.8 by direct transitions. With only the radiative loss of a perfect absorber with that gap, a film's efficiency would be 25.1%. That is as uncertain as the absorption near the edge.", "The shift exceeds the gap that it corrects, so the strength of the absorption near the edge is uncertain. Where that absorption is strong, the index is uncertain too, even at long wavelengths. In a magnet one shift for all transitions is crude, and those within an ion's own shell, which colour many such crystals, are missing. With Np and Pu, spin–orbit coupling could lower the edge by anything from almost nothing to about 1.2 eV, and no value from this spectrum is corrected for that. If p, d or f levels of Np and Pu form a band edge, spin–orbit coupling mixes them, which can brighten a weak or forbidden transition, though not one that parity forbids, and can shrink the spread between polarisations. r²SCAN+rVV10 misplaces the f levels of Np and Pu, so the transitions from or to them are unreliable.", "The remaining notes are on the crystal's structure and ground state.", "The magnetic order is undecided, since the lowest states are too close to rank with confidence."]}, "run_times": {"this_property": ["HSE06 single point with band energies, 2 runs (12 atoms, 3×3×3 k-mesh, bands at 10 k-points, spin-polarised): 23 to 35 min each on 16 vCPUs (AMD EPYC).", "PBEsol+U single point, 2 runs (12 atoms, 8 k-points, spin-polarised): 30 s to 2.3 min each on 4 vCPUs (Intel Xeon).", "PBEsol+U search for the lowest filling of the orbitals (12 atoms, 8 k-points, spin-polarised, light settings): 8.4 min on 4 vCPUs (Intel Xeon).", "r²SCAN+rVV10 single point with independent-particle optics, 2 runs (12 atoms, 150 k-points, spin-polarised): 5.3 min (1 k-point for the optics, 55 empty bands) and 28 min (94 empty bands, k·p interpolation between the k-points) on 16 vCPUs.", "Together these used 25 vCPU-hours."]}}